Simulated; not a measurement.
{"formula": "RaCoPoO6", "space_group": "C2", "property": "magnetic ground state among collinear orders", "method": {"name": "r²SCAN+U (U = 2.3 eV on Co)", "program": "dft", "known_error": "On oxides and halides with a U in our tests, it told rightly whether a magnet has a net moment or is an antiferromagnet in 158 of 184, missed measured ordered moments by 0.3 μB on average, and gave an order to 10 of 11 that really have none."}, "notes": ["The moments are spins alone, and a site's is that within a sphere whose radius is about 0.4 of its atom's shortest bond.", "A label such as O2 counts that element's sites, in the structure's order.", "The values with spin–orbit coupling rest on a further run, with no atom moved and the spins started along c. All the others leave it out.", "The crystal's structure is within 0.1 Å of space group P312.", "Nearly all the compounds of Po and Ra from which the hull is built are copies of like elements' compounds, so a missing competing phase is likelier than usual.", "In our tests on oxides, the gap in r²SCAN with a U missed measured ones by 0.5 eV on average, and was about as often too wide as too narrow.", "With a U, an order of the d orbitals can distort a crystal far more than it really does."], "caution": "Some of these results are doubtful; see the notes after them.", "values": {"magnetic_order": "antiferromagnetic", "kind_of_order_is_decided_in_this_method": true, "net_moment_μB_per_formula_unit": 0.0, "site_moments_μB": {"Co": [0.94, -0.94], "O2": [0.04, -0.04], "O3": [0.04, -0.04]}, "with_spin_orbit": {"sizes_of_spin_moments_μB": {"Co": 0.94}}, "without_it_on_the_same_k_points": {"sizes_of_spin_moments_μB": {"Co": 0.94}}, "list_of_orders": [{"order": "the ground state's order (spins opposed in all of the Co–Co pairs at 5.22 Å, none at 5.25 Å and all at 6.00 Å)", "energy_meV_per_magnetic_atom": -0.6}, {"order": "spins opposed in half of the Co–Co pairs at 5.22 Å, all at 5.25 Å and none at 6.00 Å", "energy_meV_per_magnetic_atom": -0.5}, {"order": "spins opposed in all of the Co–Co pairs at 5.22 Å, none at 5.25 Å and none at 6.00 Å", "energy_meV_per_magnetic_atom": -0.4}, {"order": "spins opposed in half of the Co–Co pairs at 5.22 Å, all at 5.25 Å and all at 6.00 Å", "energy_meV_per_magnetic_atom": -0.3}, {"order": "parallel spins", "energy_meV_per_magnetic_atom": 0}]}, "structure": {"cell": {"a": 5.249, "b": 9.014, "c": 6, "beta": 90.56}, "sites": [["Ra", "2a", 0, 0, 0], ["Co", "2b", 0, 0.6705, 0.5], ["Po", "2b", 0, 0.3328, 0.5], ["O", "4c", 0.1105, 0.5115, 0.687], ["O", "4c", 0.1744, 0.7982, 0.686], ["O", "4c", 0.21, 0.187, 0.6871]], "relaxed_in": "r²SCAN+U (U = 2.3 eV on Co)", "starting_structure": "a guess, made by putting other elements into another crystal's structure, with its cell estimated from like compounds, by learned potentials and a fit to DFT's volumes"}, "ground_state": {"method": "r²SCAN+U", "program": "dft", "energy_above_hull_meV_per_atom": 30}, "notes_on_the_results": {"notes": ["By their coarse meshes of k-points, the list's energies can be several meV off.", "The lowest orders that were compared lie within 1 meV per magnetic atom of each other, so in this method the crystal would order only below about 10 K, if at all, unless other pairs of spins couple more strongly.", "The crystal's relaxation began in space group P312 with 9 atoms in the primitive cell, and didn't keep that symmetry.", "Spins are opposed in all of the Co–Co pairs at 5.22 Å and in none at 5.25 Å.", "This is the lowest state found from 11 collinear starts. The list's distances and energies, per Co, are from rougher runs with fewer k-points, on the structure relaxed from parallel spins. With the full k-points, and relaxed only where that promised a gain, this state lies 0.6 meV per Co below parallel spins. Relaxing this order promised next to no gain, so its structure is the one to which the parallel start relaxed. The list leaves out further states, from −0.2 up.", "The electrons with a U may settle in several states, and this is the lowest that a search found in this cell. The orbitals with a U have less symmetry than the starting structure, and the atoms were free to follow."]}}